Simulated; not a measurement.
{"material": "perovskite BaTiO₃ with 1 La for Ba and 1 N for O in 8 formula units, in the lowest arrangement found, stress-free", "wanted": "its permittivity, soft modes and gap, as a capacitor's dielectric", "series": ["perovskite ATiO₃ with 1 La for A and 1 N for O in 8 formula units, in the lowest arrangement found, stress-free: A changes", "perovskite BaTiO₃ with 1 La for Ba in 8 formula units, made neutral, in the lowest arrangement found, stress-free: what makes it neutral changes", "perovskite BaMO₃ with 1 La for Ba and 1 N for O in 8 formula units, in the lowest arrangement found, stress-free: M changes"], "method": "Plane-wave PAW DFT in VASP 6.6.1 (a patched build, r10), at 0 K and without spin, in a neutral periodic cell, Ba₇LaTi₈O₂₃N. It has a cutoff of 600 eV, mostly the GW potentials, a correction for Pulay stress, and 8 k-points, moved a quarter of a step off Γ. The learned potential PET-MAD relaxed all 2 distinct arrangements of the added and missing atoms. It then searched for distortions from 35 shaken starts, and PBEsol relaxed its lowest 3 minima and went on from the lowest. Each functional relaxed the atoms and the lattice itself, and went on downhill wherever a vibration at Γ was unstable, alone or with a strain, whose stiffness was taken from the learned potential. So only distortions with this cell's period were tried. Force constants are by central differences: along all 117 directions in PBEsol, and along the soft and polar ones (12 in r²SCAN+rVV10 and 14 in the LDA) in the others, with PBEsol's between the rest. Optical permittivities and Born charges are by perturbation theory, which VASP doesn't have for meta-GGAs. So each permittivity that is labelled r²SCAN+rVV10 has that functional's structure and forces, but PBEsol's optical part and Born charges on that structure. For fields of 1 MV/cm, the atoms are relaxed at fixed strain under the field's forces on their zero-field Born charges, with the symmetry that the field leaves. Gaps are on a finer mesh through Γ. A hybrid's is for the r²SCAN+rVV10 structure, as PBEsol's gap there plus the hybrid's change from it on a coarse mesh. The dielectric-dependent hybrid is PBE0 with its share of exact exchange set to 1 over PBEsol's mean optical permittivity there.", "definitions": "Permittivities are relative and at fixed strain, for one domain with classical ions at 0 K, and have no part from moving walls, hopping defects or carriers. a, b and c are the conventional axes of the ideal perovskite structure, as this cell deforms them. Where it shears them, values along a, b and c are along the three perpendicular directions that lie nearest to them. A mean is a third of the trace. A numerical range is for every force constant being 0.1 eV/Å² stiffer or softer, and a permittivity is given as over a value where a direction that carries a dipole is too flat to resolve. The permittivity between two fields is the change in electric displacement over the change in field, each applied to the relaxed cell. An axis's soft mode is the lowest transverse vibration that gives at least a tenth of the ions' permittivity along it, or else the one that gives most. Where several give about a tenth, a slight change in the forces can change which that is. A negative frequency is an imaginary one. A polar distortion is one that allows a polarisation which the ions on their ideal sites wouldn't, and may be only a dopant's off-centring. Shifts are from the nearest ideal sites, less the anions' mean shift. Their polarisation has no part from the electrons, and includes that of the atoms that move around a dopant or vacancy, which isn't ferroelectricity. Space groups hold within 0.012 Å, and coordinations are Hoppe's effective ones. A cell's framework is the bonds of the cations on Ti's sites, up to 1.3 times each one's mean length. The cell counts as its phase while it keeps most of the ideal framework's bonds, gains few others, and keeps roughly its shape, so it may be tilted, distorted, or rebuilt around a dopant.", "known_errors": ["Against measurements, where the first method is judged by marks that were set beforehand. In these checks alone, a cell with any polar distortion counts as having a 1/ε of 0, since none of the measured crystals is ferroelectric.", "1/ε of titanates and KTaO₃ at room temperature, in r²SCAN+rVV10, PBEsol and the LDA: 5 values are off by a mean 46%, 61% and 32%, or with signs −43%, −61% and −12% (mark 20%). That misses. Scored again afterwards, with each polar cell's own permittivity: 5 values are off by a mean 36%, 42% and 32%, or with signs −33%, −41% and −12%.", "1/ε of rutile, titanates and BaZrO₃ under 50 K, in r²SCAN+rVV10, PBEsol and the LDA: 6 values are off by a mean 32%, 49% and 31%, or with signs −27%, −49% and −2.7% (mark 20%). That misses.", "1/ε between undoped oxides or their axes, in r²SCAN+rVV10, PBEsol and the LDA: 20 changes are off by 23%, 24% and 26% of their mean size (mark 50%); the sign is right in 20, 20 and 20 of 20 (mark 80%). That passes. Scored again afterwards, with each polar cell's own permittivity: 20 changes are off by 24%, 26% and 26% of their mean size; the sign is right in 20, 19 and 20 of 20.", "1/ε with doping or alloying, in rutile, perovskites and MgO, where Al in rutile has only a sign, in r²SCAN+rVV10, PBEsol and the LDA: 7 changes are off by 132%, 122% and 136% of their mean size (mark 50%); the sign is right in 8, 5 and 7 of 10 (mark 80%). That misses. Scored again afterwards, with each polar cell's own permittivity: 7 changes are off by 62%, 72% and 63% of their mean size; the sign is right in 8, 6 and 7 of 10.", "Whether a crystal, alloy or strained film is ferroelectric when cold, in r²SCAN+rVV10, PBEsol and the LDA: it's right in 17, 15 and 17 of 19 (mark 80%). That passes.", "SrTiO₃'s permittivity between ±1 MV/cm at room temperature, from a fit that is probably extrapolated, and which of two directions in rutile a field lowers more, in r²SCAN+rVV10, PBEsol and the LDA: 1 value is off by 39%, 54% and 17%, or with signs 39%, 54% and 17% (mark 30%); the sign is right in 1, 1 and 1 of 1 (mark 100%). That misses.", "Undoped oxides' soft modes at room temperature, in r²SCAN+rVV10, PBEsol and the LDA: 11 values are off by a mean 17%, 27% and 15%, or with signs −14%, −27% and −9% (mark 15%). That misses.", "Undoped oxides' lattice constants at room temperature, in r²SCAN+rVV10, PBEsol and the LDA: 12 values are off by a mean 0.2%, 0.3% and 1.2%, or with signs −0.2%, −0.3% and −1.2% (mark 0.5%). That passes.", "Undoped oxides' optical permittivity, which for the first method is PBEsol's on its structure, in r²SCAN+rVV10, PBEsol and the LDA: 7 values are off by a mean 15%, 16% and 15%, or with signs 15%, 16% and 15% (mark 10%). That misses.", "Undoped oxides' gaps, mostly optical ones, in HSE06, the dielectric-dependent hybrid, r²SCAN+rVV10, PBEsol and the LDA: 18 values are off by a mean 8%, 6%, 29%, 42% and 40%, or with signs −2.6%, 3.0%, −29%, −42% and −40% (mark 10%); 11 changes are off by 38%, 20%, 38%, 48% and 43% of their mean size (mark 50%); the sign is right in 10, 11, 10, 9 and 10 of 11 (mark 80%). That passes.", "A ferroelectric cell's permittivity is that of one frozen domain. So a dopant or strain that makes it more polar can lower it here, and yet raise it at room temperature, by bringing the Curie point nearer. No such permittivity has a check against measurements.", "A finer k-mesh moved a soft mode's force constant by up to 0.1 eV/Å² in rutile, anatase and SrTiO₃, which is about 3% of a permittivity of 100, and 30% of one of 1,000. Equivalent axes can differ by as much. Four cases were repeated whole on finer meshes, which moved their gaps by under 1%.", "In the first 63 repeats in Quantum ESPRESSO, with other potentials, PBEsol's 1/ε differed by a median 3%. Soft crystals differed more: KTaO₃'s permittivity was about 330 here and 2,500 there, and BaO's 109 and 75.", "A doped cell is one arrangement, and not an average over them. So the arrangement, and the cell's shape, can decide the sign of a change, and of a trend with the share.", "The learned potential slightly favours polar forms. Of the first 135 cells that were searched again from another seed, two ended lower, by 1 and 4 meV per formula unit. "], "doubts": ["Some of these results are doubtful; see the notes after them."], "static_permittivity_along_a_b_c": {"r²SCAN+rVV10": [42.7, 117, 117], "PBEsol": [52.3, 123, 123], "LDA": [85.5, 161, 161]}, "mean_static_permittivity": {"r²SCAN+rVV10": 92.5, "PBEsol": 99.7, "LDA": 136}, "principal_static_permittivities": {"r²SCAN+rVV10": [37.6, 96.1, 144], "PBEsol": [44.4, 100, 155], "LDA": [73.6, 138, 196]}, "optical_permittivity_along_a_b_c": {"PBEsol on the r²SCAN+rVV10 structure": [6.24, 6.32, 6.32], "PBEsol": [6.36, 6.34, 6.34], "LDA": [6.76, 6.55, 6.55]}, "along c (the most polarisable axis in PBEsol)": {"static_permittivity's_numerical_range": {"r²SCAN+rVV10": [112, 124], "PBEsol": [117, 131], "LDA": [152, 173]}, "permittivity_between_fields_of_±1_MV_per_cm": {"r²SCAN+rVV10": 230, "PBEsol": 242, "LDA": 223}, "polarisation_gained_in_each_field_uC_per_cm2": {"r²SCAN+rVV10": [7.39, 33.22], "PBEsol": [7.68, 35.06], "LDA": [8.9, 30.42]}, "energy_stored_in_each_field_J_per_cm3": {"r²SCAN+rVV10": [3.32, 8.22], "PBEsol": [3.46, 9.55], "LDA": [3.88, 8.59]}}, "soft_mode_along_a_b_c_per_cm": {"r²SCAN+rVV10": [80, 78, 78], "PBEsol": [73, 70, 70], "LDA": [81, 74, 74]}, "its_share_of_the_ions'_permittivity": {"r²SCAN+rVV10": [0.11, 0.16, 0.16], "PBEsol": [0.13, 0.19, 0.19], "LDA": [0.12, 0.21, 0.21]}, "the_cell's_lowest_and_highest_optical_vibration_per_cm": {"PBEsol": [70, 818]}, "gap_eV": {"r²SCAN+rVV10": 1.96, "PBEsol": 1.62, "LDA": 1.43, "HSE06": 2.93, "dielectric-dependent hybrid": 2.93}, "dielectric-dependent_hybrid's_share_of_exact_exchange": 0.159, "space_group": {"r²SCAN+rVV10": "Cm, with a polar distortion", "PBEsol": "Cm, with a polar distortion", "LDA": "Cm, with a polar distortion"}, "a_b_c_A": {"r²SCAN+rVV10": [4.031, 3.976, 3.976], "PBEsol": [4.01, 3.965, 3.965], "LDA": [3.955, 3.932, 3.932]}, "angles_deg": {"r²SCAN+rVV10": [90.0, 90.1, 89.9], "PBEsol": [90.1, 90.1, 89.9], "LDA": [90.0, 90.1, 89.9]}, "volume_per_formula_unit_A3": {"r²SCAN+rVV10": 63.74, "PBEsol": 63.03, "LDA": 61.13}, "mean_polar_shift_of_Ti_along_a_b_c_A": {"r²SCAN+rVV10": [-0.135, -0.062, 0.062], "PBEsol": [-0.124, -0.066, 0.066], "LDA": [-0.087, -0.05, 0.05]}, "polarisation_of_the_ions'_shifts_by_formal_charges_uC_per_cm2": {"r²SCAN+rVV10": 22.2, "PBEsol": 22.1, "LDA": 16.4}, "mean_angle_at_the_anions_that_join_octahedra_deg": {"r²SCAN+rVV10": 172.7, "PBEsol": 172.7, "LDA": 174.4}, "what_explains_them_in_r²SCAN+rVV10": {"by_element": {"Ba": {"mean_bond_A": 2.83, "shortest_bond_A": 2.74, "coordination": 11.9, "largest_shift_A": 0.11, "mean_PBEsol_born_charge_along_a_b_c_e": [2.83, 2.8, 2.8]}, "La": {"mean_bond_A": 2.727, "shortest_bond_A": 2.584, "coordination": 11.2, "largest_shift_A": 0.19, "mean_PBEsol_born_charge_along_a_b_c_e": [3.94, 4.31, 4.31]}, "Ti": {"mean_bond_A": 1.961, "shortest_bond_A": 1.813, "coordination": 5.4, "largest_shift_A": 0.22, "mean_PBEsol_born_charge_along_a_b_c_e": [6.07, 6.47, 6.47]}, "O": {"largest_shift_A": 0.1, "mean_PBEsol_born_charge_along_a_b_c_e": [-2.89, -3.17, -3.17]}, "N": {"largest_shift_A": 0.09, "mean_PBEsol_born_charge_along_a_b_c_e": [-5.86, -2.6, -2.6]}}, "framework's_bonds": {"ideal": 48, "lost": 0, "new": 0}, "valence_edge": {"over_the_mean_potential_at_the_oxygen_cores_eV": 122.69, "elements'_shares": {"O": 0.47, "N": 0.39, "Ti": 0.1}}, "conduction_edge": {"over_the_mean_potential_at_the_oxygen_cores_eV": 124.65, "elements'_shares": {"Ti": 0.92, "O": 0.06}}}, "changes": {"from": "perovskite BaTiO₃, stress-free", "1000 over the mean static permittivity": {"r²SCAN+rVV10": -9.7, "PBEsol": -7.9, "LDA": -3.8, "methods_agree_on_the_sign": "yes"}, "the permittivity between fields of ±1 MV/cm along the most polarisable axis": {"r²SCAN+rVV10": 176.6, "PBEsol": 175.6, "LDA": -36.0, "methods_agree_on_the_sign": "no"}, "the gap, in eV": {"r²SCAN+rVV10": -0.79, "PBEsol": -0.7, "LDA": -0.7, "HSE06": -0.94, "dielectric-dependent hybrid": -0.95, "methods_agree_on_the_sign": "yes"}}, "r²SCAN+rVV10_structure": {"cell_A": [[8.063, 0.009, -0.009], [0.009, 7.953, -0.002], [-0.009, -0.002, 7.953]], "fractional_positions": {"Ba": "0.9975 0.9983 0.0017; 0.9970 0.9971 0.5011; 0.9970 0.4989 0.0029; 0.4940 0.0007 0.9993; 0.4949 0.0013 0.5044; 0.4949 0.4956 0.9987; 0.4959 0.4959 0.5041", "La": "0.9886 0.4903 0.5097", "Ti": "0.2388 0.2442 0.2521; 0.2284 0.2496 0.7504; 0.2379 0.7415 0.2585; 0.2388 0.7479 0.7558; 0.7396 0.2433 0.2542; 0.7477 0.2433 0.7567; 0.7388 0.7430 0.2570; 0.7396 0.7458 0.7567", "O": "0.2508 0.2530 0.0019; 0.0068 0.2594 0.2573; 0.2515 0.0047 0.2499; 0.2502 0.2583 0.4948; 0.2508 0.9981 0.7470; 0.2515 0.7501 0.9953; 0.0081 0.7471 0.2529; 0.2505 0.5047 0.2519; 0.2505 0.7481 0.4953; 0.0068 0.7427 0.7406; 0.2502 0.5052 0.7417; 0.7549 0.2531 0.9994; 0.5088 0.2526 0.2500; 0.7543 0.0043 0.2499; 0.7592 0.2603 0.4936; 0.5144 0.2527 0.7473; 0.7549 0.0006 0.7469; 0.7543 0.7501 0.9957; 0.5094 0.7504 0.2496; 0.7602 0.5046 0.2543; 0.7602 0.7457 0.4954; 0.5088 0.7500 0.7474; 0.7592 0.5064 0.7397", "N": "0.0041 0.2609 0.7391"}}, "notes_on_the_results": {"doubts": ["In r²SCAN+rVV10, PBEsol and the LDA a field of 1 MV/cm seems to switch the cell to another polarisation or form, which may even lie slightly lower, so the permittivity between the fields includes that jump, and may not be reversible.", "In r²SCAN+rVV10, PBEsol and the LDA the cell is polar, so its permittivity may be a frozen ferroelectric's, and far from that at room temperature."]}, "run_times": ["a search with the learned potential PET-MAD (40 atoms): 220 s on 16 vCPUs (Intel Xeon).", "PBEsol relaxation in VASP, 7 runs (40 atoms): 345 to 1,328 s each on 32 vCPUs (AMD EPYC, Intel Xeon).", "PBEsol forces on displaced atoms in VASP, 8 runs (40 atoms): 1,136 to 2,989 s each on 32 vCPUs (AMD EPYC, Intel Xeon).", "r²SCAN+rVV10 relaxation in VASP, 2 runs (40 atoms): 912 to 1,935 s each on 32 vCPUs (AMD EPYC).", "PBEsol permittivity and Born charges by perturbation theory in VASP, 2 runs (40 atoms): 2,244 to 3,315 s each on 32 vCPUs (AMD EPYC, Intel Xeon).", "r²SCAN+rVV10 forces on displaced atoms in VASP, 3 runs (40 atoms): 1,262 to 1,597 s each on 32 vCPUs (AMD EPYC, Intel Xeon).", "r²SCAN+rVV10 relaxation under constant forces in VASP, 5 runs (40 atoms): 1,232 to 3,087 s each on 32 vCPUs (AMD EPYC, Intel Xeon).", "r²SCAN+rVV10 levels on a fine mesh in VASP (40 atoms): 1,172 s on 32 vCPUs (AMD EPYC).", "PBEsol relaxation under constant forces in VASP, 3 runs (40 atoms): 669 to 1,237 s each on 32 vCPUs (AMD EPYC, Intel Xeon).", "PBEsol levels on a fine mesh in VASP, 2 runs (40 atoms): 482 to 783 s each on 32 vCPUs (AMD EPYC).", "LDA relaxation in VASP (40 atoms): 644 s on 32 vCPUs (AMD EPYC).", "LDA forces on displaced atoms in VASP, 2 runs (40 atoms): 380 to 1,288 s each on 32 vCPUs (AMD EPYC, Intel Xeon).", "LDA permittivity and Born charges by perturbation theory in VASP (40 atoms): 2,596 s on 32 vCPUs (Intel Xeon).", "LDA relaxation under constant forces in VASP, 3 runs (40 atoms): 303 to 1,299 s each on 32 vCPUs (AMD EPYC, Intel Xeon).", "LDA levels on a fine mesh in VASP (40 atoms): 782 s on 32 vCPUs (AMD EPYC).", "HSE06 single point in VASP (40 atoms): 988 s on 32 vCPUs (AMD EPYC).", "dielectric-dependent hybrid single point in VASP (40 atoms): 654 s on 32 vCPUs (Intel Xeon)."]}